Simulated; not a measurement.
{"formula": "Rb2Ag4S3", "space_group": "C2/m", "property": "point defect", "of": {"defect": "Sr on Ag's site", "site": ["Ag", "4i", 0.4813, 0, 0.8688]}, "method": {"name": "DD-RSH-CAM supercell at one k-point, with the atoms held where r²SCAN left them after a search in PBEsol, and corrected for its size", "program": "VASP 6.6.1, with our DFT code for the band gap and the permittivities, and pydefect 0.10.1 for the correction", "known_error": "Seventeen donors' levels were 0.19 eV from measured ones on average, but the six deeper than 0.1 eV were 0.4 off and the worst 1.7."}, "notes": ["Only the nearest neighbours are listed, so longer bonds may be left out.", "A shallow level's depth isn't the hybrid's own, since the model takes its mass and permittivity from the study in r²SCAN.", "The remaining notes are on the crystal's structure and ground state.", "r²SCAN puts Cu's and Ag's filled d levels too high, so such a compound's gap is typically 0.6 to 1.1 eV too narrow, and can close."], "caution": "Some of these results are doubtful; see the notes after them.", "structure": {"cell": {"a": 18.093, "b": 4.3, "c": 11.851, "beta": 108.39}, "sites": [["Rb", "4i", 0.1688, 0, 0.3407], ["Rb", "4i", 0.3113, 0, 0.1581], ["Ag", "4i", 0.0841, 0, 0.5833], ["Ag", "4i", 0.0873, 0, 0.0079], ["Ag", "4i", 0.4813, 0, 0.8688], ["Ag", "4i", 0.4882, 0, 0.6258], ["S", "4i", 0.0324, 0, 0.7742], ["S", "4i", 0.347, 0, 0.8929], ["S", "4i", 0.3614, 0, 0.4596]], "relaxed_in": "r²SCAN", "starting_structure": "a calculated one from the Materials Project"}, "values": {"host_band_gap_eV": 1.39, "stable_charges": [1, 0], "transition_levels": [{"charges": "+1/0", "above_valence_band_eV": 1.37, "below_conduction_band_eV": 0.02, "kind": "shallow donor"}]}, "ground_state": {"method": "r²SCAN", "program": "our DFT code", "energy_above_hull_meV_per_atom": 1, "magnetic_order": "none"}, "notes_on_the_results": {"notes": ["Those differ slightly, which adds to the error of any difference between the runs, and can by itself fail a check.", "Charges from +1 to −1 were calculated, in a supercell of 54 atoms whose images lie 11.1 Å apart. There, at one mean-value k-point, away from Γ, VASP relaxed 13 defect structures with PBEsol, and then, with r²SCAN, the best at each charge that the defect held. A relaxation stops, often at its first step in the second functional, once it is predicted to gain under 4 meV more in the first or 8 meV in the second, and that gain is counted. One that runs out of steps may have up to 50 meV left. The size correction (after Kumagai and Oba) uses a static permittivity of 8 to 22 by axis, from our DFT code's perturbation theory with r²SCAN. That functional gives this crystal a direct gap of only 0.44 eV, so the permittivity is a rough one, from a coarse k-mesh that avoids the points of high symmetry. Of three sites it is on the one that is lowest at a charge of +1, by 0.03 and 0.20 eV in PBEsol. Its other charges were started only there, and on another site its levels may differ. Of the four sites that Ag has, only three were calculated.", "VASP then ran DD-RSH-CAM on three of the defect's structures and on the perfect cell, with the atoms held. Those are the states that were stable in r²SCAN or might become so, and the hybrid hasn't tested any other charge. The valence-band top is the perfect cell's highest level, moved by r²SCAN's step from its k-point to the true top, and the gap of 1.4 eV is DD-RSH-CAM's by our DFT code. DD-RSH-CAM's share of exact exchange falls from 100% at short range to 16% at long range, which is the inverse of the crystal's electronic permittivity, and is half way between at 0.4 Å.", "As the Fermi level rises through the gap, the defect's charge goes from +1 to 0. (+1/0) is shallow: no deeper state of its electron was found, and a hydrogen-like model with a calculated band mass of 0.31 free-electron masses binds it by roughly 0.022 eV. No negative state was found to be stable in the gap (though the crossing (+1/−1) lies only 0.11 eV inside the conduction band).", "Counting from the valence-band top, the study from r²SCAN's energies, in HSE06's gap of 0.9 eV, has (+1/0) shallow, about 0.022 eV from the conduction-band bottom by a hydrogen-like model.", "At a charge of +1, it has 4 S at 2.82 to 3.18 Å and 4 Ag at 3.12 to 3.33 Å, where Ag had 3 S at 2.53 to 2.72 Å and 6 Ag at 2.92 to 3.07 Å (of which 2 Ag are now 3.60 to 3.64 Å away), and lies 0.5 Å off the site, and one Ag atom has moved 0.9 Å away from the defect's site.", "In DD-RSH-CAM some of the charge is in a band at a charge of 0, so that state is left out.", "At a charge of −1 the extra electrons spread widely from each of the search's usual starting structures that settled in PBEsol, whose conduction band lies too low. So four distorted starting structures were relaxed again at a k-point where that band lies 0.33 eV higher. The lowest structure that kept those electrons localised was relaxed in r²SCAN at the usual k-point, and kept them there too.", "These further numbers aren't settled. A state at a charge of 0 isn't counted, since some of the charge is in a band. If it is counted, then by DD-RSH-CAM's own states, at +1, 0 and −1, (+1/0) lies 0.15 eV inside the conduction band. The energy of so spread an electron depends on the cell. At its one k-point, the perfect crystal's lowest empty level lies 0.50 eV above the conduction-band bottom, and the electron gains up to 0.26 eV by exchange with itself."]}, "run_times": {"this_property": ["Our DFT code, r²SCAN DFPT permittivity and Born charges with their ground state (18 atoms, 120 k-points, further k-points of its own for the field's response): 3.2 min on 16 vCPUs (AMD EPYC).", "Our DFT code, RPA@r²SCAN dielectric matrix at one q-point with its ground state (18 atoms, 3 k-points, 1,825 empty bands, 150 eV screening cutoff): 68 s on 16 vCPUs (AMD EPYC).", "Our DFT code, DD-RSH-CAM single point (18 atoms, 60 k-points): 5.1 min on 32 vCPUs (Intel Xeon).", "Our DFT code, r²SCAN single point (18 atoms, 24 k-points): 15 s on 4 vCPUs (AMD EPYC).", "Our DFT code, HSE06 single point, 2 runs (18 atoms, 60 k-points): 3.3 to 4.1 min each on 32 vCPUs (AMD EPYC).", "Our DFT code, r²SCAN single point with band energies (18 atoms, 60 k-points, bands at 4 k-points): 25 s on 4 vCPUs (AMD EPYC).", "Our DFT code, r²SCAN DFPT permittivity and Born charges with their ground state (18 atoms, 25 k-points): 4.7 min on 16 vCPUs (AMD EPYC).", "Our DFT code, r²SCAN DFPT Γ-point phonons with their ground state (18 atoms, 25 k-points): 23 min on 16 vCPUs (AMD EPYC).", "pydefect, finite-size charge corrections, 15 runs: 2 to 3 s each on 4 vCPUs (AMD EPYC), summing to 37 s.", "Its runs, timed or not, include those on the perfect crystal, and the semilocal search for the defect's structures."]}}